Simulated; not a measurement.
{"material": "ZrO2 with Cr on 12.5% of the cation sites and compensating vacancies on 3.12% of the O sites, stress-free", "wanted": "its permittivity, stiffness and piezoelectric constants", "series": ["ZrO2 with 4 X on cation sites and 2 anion vacancies, in a cell of 32 formula units, stress-free: the element X changes", "Fluorite oxides with 4 Cr on cation sites and 2 anion vacancies, in a cell of 32 formula units, stress-free: the host changes", "ZrO2 with 2n Cr on cation sites and n anion vacancies, in a cell of 32 formula units, stress-free: the number n changes"], "method": "Plane-wave PAW DFT in our DFT code, at 0 K, in a neutral periodic cell of 32 formula units, Zr28Cr4O62, with a smooth cutoff centred at 570 eV (510 in HSE06). Structures were searched with the learned potential PET-MAD, and relaxed on the forces of r²SCAN+rVV10. The cations are in one fixed quasi-random arrangement. Vacancies and guest anions are on the lowest sites that a search of each stress-free phase found. The search for the tetragonal phase leans against forms in which Hf and Zr lose their eighth bond, so such a form can lie lower. The cell's edges are relaxed and its angles held, but for the monoclinic one. The moments of Cr start high and parallel, and there is no Hubbard U. Values in r²SCAN, PBEsol, LDA and HSE06 are each relaxed again in that functional, on its own lattice. Gaps are between the last filled and the first empty level on four k-points that include Γ, after a search for lower electronic states. Optical permittivities and Born charges are by perturbation theory, on k-points that our DFT code refines. The ions' harmonic response, the stiffness and the Berry phases are by finite differences on the k-point (¼, ¼, ¼), and in HSE06 on those four points.", "definitions": "Permittivities are relative and at fixed strain, stiffnesses are at fixed field, and piezoelectric constants are the proper ones. All are those of one domain, with no part from moving walls, hopping defects or a change of phase. Axes 1, 2 and 3 are x, y and z, which lie along or near each cell's a, b and c. In the polar phase a is the long axis, and c points along the polarisation as counted from the fluorite structure. The tetragonal phase has a cell like the fluorite's, and its fourfold axis is that of its largest shift, which is usually a. d33f is along c, with the plane across it clamped. A mean is a third of the trace. The effective polar frequency is that at which one vibration with all the Born charges' strength would give the ions' part of the permittivity. The shifts are means along axis 3, for a field or a strain along it, and linearity is tested only there. Coordinations are Hoppe's effective ones.", "known_errors": ["Mean errors of r²SCAN+rVV10 against measurements at room temperature, with marks that were set beforehand: monoclinic and polar fluorites' static permittivity, 17% on 4 values (mark 25%); bulk yttria-stabilised zirconia's static permittivity, 21% on 4 values (mark 20%) and 44% on 1 change with doping, which misses; doped tetragonal and cubic films' static permittivity, 41% on 6 values (mark 25%), which misses; yttria-stabilised zirconia's optical permittivity, 9% on 1 value (mark 10%).", "For HfO2 and its alloys alone, the sizes were off by these amounts: static permittivity −31 to +145% (8 values).", "For ZrO2 and its alloys alone, the sizes were off by these amounts: static permittivity −11 to +27% (6 values); optical permittivity +9% (1 value).", "Laboratories differ by up to about half on these permittivities. Stiffnesses, piezoelectric constants, strained films and uncompensated vacancies weren't checked against measurements.", "Against denser k-meshes, in one or two doped cells, the semilocal permittivities, stiffnesses and e33 moved by 0.2% at most, and the shears' e by under 2%, but the one k-point splits tetragonal HfO2's two equal principal values by up to 6%.", "In 16 polar cells VASP, along our DFT code's patterns of shifts, differed on average by 2.9% in the ions' part of ε33, 3.7% in e33 and 0.6% in C33.", "In 3 doped hafnias, the standard deviation between two or three quasi-random arrangements was 0 to 2% in the monoclinic phase's mean static permittivity, 1 to 5% in the polar one's, 18 to 39% in the tetragonal one's and 7 to 43% in e33.", "In 5 doped zirconias, the standard deviation between two or three quasi-random arrangements was 0 to 1% in the monoclinic phase's mean static permittivity, 1 to 10% in the polar one's, 2 to 7% in the tetragonal one's and 3 to 32% in e33."], "doubts": ["Some of these results are doubtful; see the notes after them."], "phases": {"polar orthorhombic (Pca2₁)": {"mean_static_permittivity": {"r²SCAN+rVV10": 24.6, "r²SCAN": 25.3, "PBEsol": 26.0, "LDA": 24.8, "HSE06": 24.4}, "static_permittivity_11_22_33": {"r²SCAN+rVV10": [21.4, 24.8, 27.6], "r²SCAN": [22.1, 25.6, 28.0], "PBEsol": [22.9, 26.7, 28.4], "LDA": [21.5, 25.3, 27.7], "HSE06": [21.5, 24.7, 27.0]}, "mean_optical_permittivity": {"r²SCAN+rVV10": 5.12, "r²SCAN": 5.1, "PBEsol": 5.76, "LDA": 5.83, "HSE06": 4.69}, "e33_C_per_m2": {"r²SCAN+rVV10": -1.12, "r²SCAN": -1.02, "PBEsol": -1.06, "LDA": -1.21, "HSE06": -1.04}, "e31_C_per_m2": {"r²SCAN+rVV10": -0.89, "r²SCAN": -1.06, "PBEsol": -0.79, "LDA": -0.51, "HSE06": -1.17}, "e32_C_per_m2": {"r²SCAN+rVV10": -1.4, "r²SCAN": -1.33, "PBEsol": -1.31, "LDA": -1.37, "HSE06": -1.32}, "e15_C_per_m2": {"r²SCAN+rVV10": -0.08, "r²SCAN": -0.11, "PBEsol": -0.07, "LDA": 0.01, "HSE06": -0.14}, "e24_C_per_m2": {"r²SCAN+rVV10": 0.64, "r²SCAN": 0.62, "PBEsol": 0.7, "LDA": 0.73, "HSE06": 0.58}, "d33_pm_per_V": {"r²SCAN+rVV10": -1.7, "r²SCAN": -1.4, "PBEsol": -1.7, "LDA": -2.3, "HSE06": -1.5}, "d31_pm_per_V": {"r²SCAN+rVV10": -0.4, "r²SCAN": -1.5, "PBEsol": -0.2, "LDA": 1.4, "HSE06": -2.2}, "d32_pm_per_V": {"r²SCAN+rVV10": -3.0, "r²SCAN": -2.6, "PBEsol": -3.0, "LDA": -3.5, "HSE06": -2.3}, "d15_pm_per_V": {"r²SCAN+rVV10": -0.9, "r²SCAN": -1.6, "PBEsol": -0.8, "LDA": 0.4, "HSE06": -2.2}, "d24_pm_per_V": {"r²SCAN+rVV10": 9.0, "r²SCAN": 8.9, "PBEsol": 10.6, "LDA": 10.7, "HSE06": 7.9}, "d33f_pm_per_V": {"r²SCAN+rVV10": -2.98, "r²SCAN": -2.74, "PBEsol": -2.93, "LDA": -3.19, "HSE06": -2.82}, "C11_C22_C33_GPa": {"r²SCAN+rVV10": [342, 366, 372], "r²SCAN": [327, 362, 371], "PBEsol": [330, 352, 357], "LDA": [359, 371, 374], "HSE06": [325, 371, 380]}, "C23_C13_C12_GPa": {"r²SCAN+rVV10": [133, 113, 143], "r²SCAN": [131, 106, 135], "PBEsol": [131, 114, 142], "LDA": [141, 129, 159], "HSE06": [131, 101, 131]}, "C44_C55_C66_GPa": {"r²SCAN+rVV10": [73, 67, 95], "r²SCAN": [71, 63, 91], "PBEsol": [68, 63, 91], "LDA": [71, 69, 97], "HSE06": [73, 61, 91]}, "Hill_bulk_and_shear_moduli_GPa": {"r²SCAN+rVV10": [206, 90], "r²SCAN": [199, 88], "PBEsol": [201, 85], "LDA": [217, 89], "HSE06": [198, 89]}, "gap_eV": {"r²SCAN+rVV10": 1.98, "r²SCAN": 1.96, "PBEsol": 0.98, "LDA": 0.86, "HSE06": 3.84}, "lattice_constants_A": {"r²SCAN+rVV10": [5.237, 5.031, 5.077], "r²SCAN": [5.252, 5.042, 5.09], "PBEsol": [5.222, 5.019, 5.063], "LDA": [5.175, 4.983, 5.023], "HSE06": [5.237, 5.028, 5.077]}, "what_explains_them_in_r²SCAN+rVV10": {"volume_per_cation_site_A3": 33.44, "density_g_per_cm3": 5.825, "by_element": {"Cr": {"coordination": 5.8, "bond_A": 2.012, "bader_charge_e": 1.88, "mean_born_charge_e": 3.41, "shift_against_O_pm_per_MV_per_cm": 0.56, "shift_against_O_pm_per_percent_of_strain": -0.38}, "Zr": {"coordination": 6.5, "bond_A": 2.133, "bader_charge_e": 2.68, "mean_born_charge_e": 5.34, "shift_against_O_pm_per_MV_per_cm": 0.99, "shift_against_O_pm_per_percent_of_strain": -0.91}, "O": {"coordination": 3.3, "bond_A": 2.117, "bader_charge_e": -1.33, "mean_born_charge_e": -2.63}}, "largest_shear_stress_that_the_held_shape_leaves_GPa": 1.1, "anions'_mean_polar_shift_A": 0.198, "moment_muB": 12.0, "vacancies'_and_guest_anions'_sites": [{"what": "anion vacancy", "bonded_sites": ["Cr", "Zr", "Zr"], "nearest_dopant_A": 2.1, "nearest_vacancy_A": 2.7}, {"what": "anion vacancy", "bonded_sites": ["Cr", "Zr", "Zr"], "nearest_dopant_A": 2.2, "nearest_vacancy_A": 2.7}], "effective_polar_frequency_per_cm": 303, "ions'_part_of_the_permittivity_33": {"linear": 22.4, "between fields of ±1 MV/cm": 22.5}, "with_the_ions_clamped": {"e33_C_per_m2": 0.49, "C33_GPa": 423}, "ions'_part_of_e33_C_per_m2": {"linear": -1.61, "between strains of ±0.5%": -1.61}}}, "tetragonal (P4₂/nmc)": {"mean_static_permittivity": {"r²SCAN+rVV10": 26.6, "r²SCAN": 29.6, "PBEsol": 34.9, "LDA": 28.4, "HSE06": 25.5}, "static_permittivity's_principal_values": {"r²SCAN+rVV10": [22.7, 26.6, 30.6], "r²SCAN": [23.3, 27.8, 37.8], "PBEsol": [24.1, 28.9, 51.6], "LDA": [22.8, 27.2, 35.2], "HSE06": [23.6, 25.6, 27.3]}, "mean_optical_permittivity": {"r²SCAN+rVV10": 5.17, "r²SCAN": 5.15, "PBEsol": 5.83, "LDA": 5.92, "HSE06": 4.73}, "Hill_bulk_and_shear_moduli_GPa": {"r²SCAN+rVV10": [203, 86]}, "gap_eV": {"r²SCAN+rVV10": 1.49, "r²SCAN": 1.58, "PBEsol": 0.66, "LDA": 0.46, "HSE06": 3.56}, "lattice_constants_A": {"r²SCAN+rVV10": [5.13, 5.057, 5.095], "r²SCAN": [5.145, 5.07, 5.107], "PBEsol": [5.117, 5.043, 5.086], "LDA": [5.073, 4.999, 5.044], "HSE06": [5.125, 5.059, 5.095]}, "share_of_Hf_and_Zr_with_eight_bonds_of_those_that_vacancies_allow": {"r²SCAN+rVV10": 0.43, "r²SCAN": 0.38, "PBEsol": 0.43, "LDA": 0.52, "HSE06": 0.38}, "what_explains_them_in_r²SCAN+rVV10": {"volume_per_cation_site_A3": 33.04, "density_g_per_cm3": 5.896, "by_element": {"Cr": {"coordination": 5.3, "bond_A": 1.985, "bader_charge_e": 1.86, "mean_born_charge_e": 3.35, "shift_against_O_pm_per_MV_per_cm": 0.61}, "Zr": {"coordination": 6.6, "bond_A": 2.143, "bader_charge_e": 2.68, "mean_born_charge_e": 5.36, "shift_against_O_pm_per_MV_per_cm": 0.87}, "O": {"coordination": 3.3, "bond_A": 2.124, "bader_charge_e": -1.33, "mean_born_charge_e": -2.63}}, "largest_shear_stress_that_the_held_shape_leaves_GPa": 1.2, "anions'_mean_tetragonal_shift_along_a_b_c_A": [0.24, 0.05, 0.04], "moment_muB": 12.0, "vacancies'_and_guest_anions'_sites": [{"what": "anion vacancy", "bonded_sites": ["Cr", "Cr", "Zr", "Zr"], "nearest_dopant_A": 2.1, "nearest_vacancy_A": 3.2}, {"what": "anion vacancy", "bonded_sites": ["Cr", "Zr", "Zr", "Zr"], "nearest_dopant_A": 2.1, "nearest_vacancy_A": 3.2}], "effective_polar_frequency_per_cm": 290, "ions'_part_of_the_permittivity_33": {"linear": 21.7, "between fields of ±1 MV/cm": 21.7}}}, "monoclinic (P2₁/c)": {"mean_static_permittivity": {"r²SCAN+rVV10": 18.9, "r²SCAN": 19.3, "PBEsol": 20.1, "LDA": 19.0, "HSE06": 18.6}, "static_permittivity's_principal_values": {"r²SCAN+rVV10": [16.0, 19.6, 21.1], "r²SCAN": [16.3, 20.1, 21.6], "PBEsol": [16.8, 20.7, 22.7], "LDA": [16.1, 19.5, 21.6], "HSE06": [15.8, 19.3, 20.7]}, "mean_optical_permittivity": {"r²SCAN+rVV10": 4.98, "r²SCAN": 4.94, "PBEsol": 5.55, "LDA": 5.62, "HSE06": 4.54}, "Hill_bulk_and_shear_moduli_GPa": {"r²SCAN+rVV10": [160, 90]}, "gap_eV": {"r²SCAN+rVV10": 2.01, "r²SCAN": 1.97, "PBEsol": 0.91, "LDA": 0.75, "HSE06": 3.79}, "lattice_constants_A": {"r²SCAN+rVV10": [5.228, 5.079, 5.207], "r²SCAN": [5.265, 5.103, 5.207], "PBEsol": [5.23, 5.075, 5.19], "LDA": [5.171, 5.029, 5.157], "HSE06": [5.266, 5.103, 5.181]}, "what_explains_them_in_r²SCAN+rVV10": {"angles_deg": [90.0, 90.0, 98.5], "volume_per_cation_site_A3": 34.19, "density_g_per_cm3": 5.698, "by_element": {"Cr": {"coordination": 5.4, "bond_A": 1.994, "bader_charge_e": 1.86, "mean_born_charge_e": 3.33, "shift_against_O_pm_per_MV_per_cm": 0.45}, "Zr": {"coordination": 6.6, "bond_A": 2.133, "bader_charge_e": 2.67, "mean_born_charge_e": 5.28, "shift_against_O_pm_per_MV_per_cm": 0.54}, "O": {"coordination": 3.3, "bond_A": 2.115, "bader_charge_e": -1.33, "mean_born_charge_e": -2.6}}, "largest_shear_stress_that_the_held_shape_leaves_GPa": 1.7, "moment_muB": 12.0, "vacancies'_and_guest_anions'_sites": [{"what": "anion vacancy", "bonded_sites": ["Cr", "Zr", "Zr"], "nearest_dopant_A": 2.1, "nearest_vacancy_A": 2.9}, {"what": "anion vacancy", "bonded_sites": ["Cr", "Cr", "Zr", "Zr"], "nearest_dopant_A": 2.1, "nearest_vacancy_A": 2.9}], "effective_polar_frequency_per_cm": 355, "ions'_part_of_the_permittivity_33": {"linear": 14.6, "between fields of ±1 MV/cm": 14.6}}}}, "changes": {"from": "ZrO2, stress-free", "the polar phase's mean static permittivity": {"r²SCAN+rVV10": -0.4, "r²SCAN": -0.5, "PBEsol": -0.4, "LDA": 0.3, "HSE06": -0.4, "methods_agree_on_the_sign": "no"}, "the polar phase's e33, in C/m²": {"r²SCAN+rVV10": 0.54, "r²SCAN": 0.46, "PBEsol": 0.5, "LDA": 0.57, "HSE06": 0.37, "methods_agree_on_the_sign": "yes"}, "the polar phase's d33 with its plane clamped, in pm/V": {"r²SCAN+rVV10": 1.45, "r²SCAN": 1.16, "PBEsol": 1.36, "LDA": 1.57, "HSE06": 0.74, "methods_agree_on_the_sign": "yes"}, "the tetragonal phase's mean static permittivity": {"r²SCAN+rVV10": -22.1, "r²SCAN": -27.2, "PBEsol": -16.6, "LDA": -11.8, "HSE06": -26.8, "methods_agree_on_the_sign": "yes"}, "the monoclinic phase's mean static permittivity": {"r²SCAN+rVV10": -0.9, "r²SCAN": -0.8, "PBEsol": -0.5, "LDA": -0.5, "HSE06": -0.6, "methods_agree_on_the_sign": "yes"}}, "r²SCAN+rVV10_structure_of_the_polar_phase": {"cell_A": [[10.473, 0.0, 0.0], [0.0, 10.063, 0.0], [0.0, 0.0, 10.154]], "fractional_positions": {"Cr": "0.0038 0.9816 0.9970; 0.7952 0.4955 0.7415; 0.4633 0.5009 0.4783; 0.5119 0.2800 0.2642", "Zr": "0.9813 0.9914 0.5045; 0.0181 0.7606 0.7557; 0.0130 0.7678 0.2462; 0.9787 0.4881 0.0018; 0.9927 0.4986 0.5004; 0.0084 0.2432 0.7535; 0.0132 0.2549 0.2564; 0.7674 0.9850 0.7700; 0.7572 0.9888 0.2480; 0.7299 0.7334 0.9830; 0.7342 0.7537 0.5012; 0.7624 0.4900 0.2650; 0.7233 0.2706 0.0151; 0.7437 0.2764 0.5303; 0.4960 0.9806 0.9811; 0.4872 0.9975 0.5014; 0.5152 0.7350 0.7323; 0.5172 0.7601 0.2447; 0.4743 0.4851 0.0062; 0.5047 0.2659 0.7420; 0.2692 0.9897 0.7504; 0.2759 0.0017 0.2420; 0.2364 0.7597 0.0006; 0.2355 0.7651 0.4953; 0.2620 0.4924 0.7453; 0.2603 0.4926 0.2484; 0.2272 0.2541 0.0012; 0.2408 0.2607 0.4982", "O": "0.8731 0.8508 0.8867; 0.8848 0.8609 0.6332; 0.8657 0.8558 0.3796; 0.8933 0.9060 0.1345; 0.9346 0.5933 0.8257; 0.8198 0.5912 0.5716; 0.9337 0.5952 0.3225; 0.8156 0.5877 0.0837; 0.8470 0.3618 0.8823; 0.9002 0.3702 0.6349; 0.8669 0.3602 0.3870; 0.8769 0.3479 0.1339; 0.9245 0.0927 0.8598; 0.8318 0.1112 0.6181; 0.9003 0.1070 0.3412; 0.6144 0.8645 0.8597; 0.6386 0.8921 0.6196; 0.6175 0.9052 0.3677; 0.6415 0.8890 0.1099; 0.6836 0.6316 0.8175; 0.5656 0.6484 0.5574; 0.6833 0.6642 0.3182; 0.5604 0.6570 0.0665; 0.5854 0.3507 0.9053; 0.6610 0.3795 0.6712; 0.6167 0.3805 0.3976; 0.6182 0.4054 0.1433; 0.6707 0.1027 0.9138; 0.5839 0.1570 0.5776; 0.6629 0.1596 0.1885; 0.3706 0.8543 0.8729; 0.3852 0.8568 0.6202; 0.3681 0.8675 0.3695; 0.3896 0.8563 0.1198; 0.4316 0.5818 0.8225; 0.3195 0.5953 0.5632; 0.4322 0.5950 0.3127; 0.3077 0.5853 0.0696; 0.3487 0.3535 0.8696; 0.3939 0.3677 0.6179; 0.3681 0.3670 0.3722; 0.3768 0.3443 0.1262; 0.4405 0.0877 0.8137; 0.3258 0.0999 0.5787; 0.4382 0.1125 0.3303; 0.3379 0.0925 0.0628; 0.1223 0.8989 0.8735; 0.1356 0.8983 0.6232; 0.1122 0.9024 0.3729; 0.1422 0.8934 0.1231; 0.1857 0.6614 0.8206; 0.0716 0.6638 0.5755; 0.1805 0.6649 0.3186; 0.0592 0.6649 0.0669; 0.1023 0.3861 0.8734; 0.1417 0.3916 0.6206; 0.1168 0.3947 0.3727; 0.1255 0.3912 0.1243; 0.1799 0.1541 0.8213; 0.0711 0.1586 0.5705; 0.1813 0.1596 0.3224; 0.0657 0.1441 0.0824"}}, "notes_on_the_results": {"doubts": ["In every method the tetragonal cell has distorted with the cell's own period, and only 38 to 52% of the Hf and Zr that could have eight bonds keep them. That can halve its permittivity.", "In LDA the tetragonal phase's gap is under 0.6 eV, where a functional's error in the gap can weigh heavily on the responses."]}, "run_times": ["one phase's search with PET-MAD, and its r²SCAN+rVV10 relaxations in our DFT code, 6 runs (94 atoms): 1,744 to 4,944 s each on 8 vCPUs (AMD EPYC).", "r²SCAN+rVV10 relaxations and responses to fields and strains, for 3 phases, in our DFT code (94 atoms): 484 s on one H200.", "the phases relaxed again in r²SCAN, in our DFT code, with steps from PET-MAD (94 atoms): 528 s on 8 vCPUs (AMD EPYC).", "r²SCAN relaxations and responses to fields and strains, for 3 phases, in our DFT code (94 atoms): 281 s on one H200.", "the phases relaxed again in PBEsol, in our DFT code, with steps from PET-MAD (94 atoms): 301 s on 8 vCPUs (AMD EPYC).", "PBEsol relaxations and responses to fields and strains, for 3 phases, in our DFT code (94 atoms): 185 s on one H200.", "the phases relaxed again in LDA, in our DFT code, with steps from PET-MAD (94 atoms): 414 s on 8 vCPUs (AMD EPYC).", "LDA relaxations and responses to fields and strains, for 3 phases, in our DFT code (94 atoms): 127 s on one H200.", "HSE06 relaxations and responses to fields and strains, for 3 phases, in our DFT code (94 atoms): 1,020 s on one H100."]}